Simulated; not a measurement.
{"formula": "SrAu6Al3", "space_group": "P1", "property": "optical response and colour of a metal", "method": {"name": "r²SCAN", "program": "dft", "known_error": "In our tests on 21 metals, its reflectance near 633 nm missed the measured one by 4 percentage points in the median, but by 19 to 28 in copper, TiN and AuAl₂, and in an earlier test by 38 in VN."}, "notes": ["The spectrum is that of independent particles, without local fields or spin–orbit coupling. The free electrons' damping isn't calculated, but taken as 0.1 eV. The transitions between bands are smeared by 0.1 eV, and their lifetimes, which would smooth peaks and dips, are left out.", "A reflectance is a flat surface's at normal incidence, and the colour is that of its mirror reflection in daylight. They and ε are means over polarisations. The film is free-standing and has that mean ε, and the sunlight is AM1.5G. The sphere is far smaller than the wavelength, and a value for a range is a mean over photon energy.", "r²SCAN puts the filled d bands of Au too high, so any transitions from them begin too low, in a true metal by some tenths of an eV.", "The lowest plasmon is taken as the first energy at which ε₁ rises through zero with an ε₂ under 2, or under 5 if that zero is sharp. The strongest peak of energy loss can lie far higher. Over 8 eV ε₁ often grazes zero, so the plasmon can be many eV wide, and another zero could have counted. Its energy hasn't been tested against measurement."], "structure": {"cell": {"a": 6.078, "b": 6.161, "c": 6.179, "alpha": 70.83, "beta": 74.22, "gamma": 70.31}, "sites": [["Sr", "1a", 0, 0, 0], ["Au", "1a", 0.467, 0.2589, 0.8136], ["Au", "1a", 0.4762, 0.9765, 0.2821], ["Au", "1a", 0.522, 0.5679, 0.0687], ["Au", "1a", 0.7819, 0.5231, 0.4574], ["Au", "1a", 0.9801, 0.5579, 0.8244], ["Au", "1a", 0.9868, 0.0359, 0.4969], ["Al", "1a", 0.1744, 0.3841, 0.1918], ["Al", "1a", 0.3056, 0.6102, 0.4741], ["Al", "1a", 0.6108, 0.8867, 0.6687]], "relaxed_in": "r²SCAN", "starting_structure": "a calculated one from the Alexandria database"}, "values": {"unscreened_plasma_energy_of_free_electrons_eV": 3.98, "least_unscreened_plasma_energy_over_polarisations_eV": 3.66, "polarisation_of_plasmon_and_onset": "in the direction in which the crystal conducts best", "lowest_plasmon_eV": 9.65, "interband_onset_eV": null, "reflectance_percent": {"450 nm": 61, "550 nm": 65, "633 nm": 66, "650 nm": 66}, "permittivity_at_633_nm": {"ε1": -11, "ε2": 19}, "interband_ε2": {"0.5 eV": 124, "0.75 eV": 72, "1 eV": 54, "1.25 eV": 37, "1.5 eV": 27, "2 eV": 18, "3 eV": 9.2, "5 eV": 4.5}, "plasmonic_quality_−ε1/ε2_at_633_nm": 0.59, "colour_CIELAB": {"L*": 84, "a*": 0, "b*": 3, "C*": 3}, "sunlight_absorbed_by_an_opaque_piece_percent": 31, "daylight_through_a_10_nm_film_percent": 25, "width_of_hyperbolic_range_eV": 0.0, "absorption_of_a_small_sphere_in_water_um2_per_um3": {"400 to 700 nm": 18, "700 to 1350 nm": 3.8}, "mean_interband_ε2_from_800_to_2500_nm": 57}, "ground_state": {"method": "r²SCAN", "program": "dft", "energy_above_hull_meV_per_atom": 74, "magnetic_order": "none"}, "notes_on_the_results": {"notes": ["The free electrons' plasma energy is 3.98 eV (4.2 at 47° from a, 4.1 at 37° from b and 3.7 at 27° from c). The plasmon is given for light polarised in the direction in which the crystal conducts best. With the transitions between bands, the lowest plasmon lies at 9.65 eV, where that polarisation's ε₁ rises through zero and ε₂, with the free electrons' part, is 2.0.", "For light polarised in the direction in which the crystal conducts best, the ε₂ of the transitions between bands is already over 1 at 0.3 eV, the lowest energy that is looked at, so no onset is given. A clear window, in which it stays under 1 just above the plasmon, is looked for only where the plasmon lies under 5 eV.", "At 633 nm, by axis, ε is −16 + 17i at 49° from c, −10 + 21i at 36° from b and −6.8 + 18i at 33° from a. Depending on the polarisation, the reflectance runs from 60 to 72%, a contrast of 12 points.", "The absorption of a small sphere of it in water has no strong, clear peak between 0.5 and 5 eV, but rises to 98 μm² per μm³ by 5 eV. The sphere's plasmon needs ε₁ near −3.5 and a small ε₂."]}, "run_times": {"this_property": ["r²SCAN single point with independent-particle optics (10 atoms, 288 k-points, 132 bands, k·p interpolation between the k-points): 92 s on 16 vCPUs (AMD EPYC)."]}}